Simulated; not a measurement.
{"formula": "FeRh5Ir2", "space_group": "I4/mmm", "property": "electric field gradients and quadrupole couplings", "method": {"name": "r²SCAN", "program": "dft", "known_error": "These runs use the DFT code's usual PAW data, as the ground state did."}, "notes": ["The gradients are for atoms at rest. Vzz is the tensor's principal value of largest size. A coupling is the size of eQVzz/h, for the isotope's tabulated quadrupole moment Q (Stone, IAEA, INDC(NDS)-0833, 2021). A site's number counts its element's sites in the structure's order.", "Spin–orbit coupling is left out, which can move the gradients at and beside Ir. In our tests it moved some heavy elements' by next to nothing, and Bi's in Bi₂Se₃ by over half.", "The remaining notes are on the crystal's structure and ground state.", "r²SCAN puts the magnetic metals Cr, Fe and Co too low in energy beside many of their compounds, so one that has been made can seem unstable, most of all where that element is among its competing phases.", "A non-collinear magnetic order, of which none was calculated, may be lower.", "r²SCAN can give a metal moments that are too large, or that the real one lacks, and can choose the wrong order."], "caution": "Some of these results are doubtful; see the notes after them.", "values": {"sites": {"Fe": {"Vzz_1e21_V_per_m2": -0.46, "asymmetry": 0.31}, "Rh1": {"Vzz_1e21_V_per_m2": -0.72, "asymmetry": 0.4}, "Rh2": {"Vzz_1e21_V_per_m2": -0.41, "asymmetry": 0.79}, "Ir": {"Vzz_1e21_V_per_m2": 1.41, "asymmetry": 0.0, "Vzz_axis": "at 46° to its shortest bond (to Rh)", "isotope": "191Ir", "quadrupole_coupling_size_MHz": 27.8, "highest_NQR_line_MHz": 13.9}}}, "structure": {"cell": {"a": 3.798, "c": 15.24}, "sites": [["Fe", "2a", 0, 0, 0], ["Rh", "2b", 0, 0, 0.5], ["Rh", "8g", 0, 0.5, 0.1253], ["Ir", "4e", 0, 0, 0.2508]], "relaxed_in": "r²SCAN", "starting_structure": "a calculated one from the Alexandria database"}, "ground_state": {"method": "r²SCAN", "program": "dft", "energy_above_hull_meV_per_atom": 30, "magnetic_order": "antiferromagnetic", "kind_of_order_is_decided_in_this_method": false}, "notes_on_the_results": {"notes": ["At Ir, a coarser mesh of k-points changes the gradient by 8%.", "By Löwdin's projections in the DFT code, Ir's d orbitals hold 7.83 electrons, and dxy + dx²−y² − (dxz + dyz)/2 − dz² is −0.02, with z along the axis of Vzz. These counts move charge from anions to cations, so they compare only between sites with like neighbours, and to about 0.03 electron. A positive imbalance makes Vzz more positive, but uneven p orbitals, which aren't counted, often outweigh it.", "The gradient at Ir is less sure than the known error says.", "At Fe, Rh1 and Rh2, a coarser mesh of k-points may change the gradient by up to a quarter, or by 0.04 × 10²¹ V/m² where it is small.", "The gradients are those of the magnetic state, whose order, uneven filling of the orbitals or slight distortion can give a site a gradient or an asymmetry that the structure's symmetry forbids. Where it makes a site's atoms differ, the largest is given. Vzz runs from −0.41 to +0.26 at Rh2. An NQR line leaves out the hyperfine field of that order, which would split it.", "The remaining notes are on the crystal's structure and ground state.", "The magnetic order is undecided, since the lowest states are too close to rank with confidence."]}, "run_times": {"this_property": ["r²SCAN single point with electric field gradients (16 atoms, 972 k-points, spin-polarised): 3.7 min on 16 vCPUs (Intel Xeon).", "r²SCAN single point with electric field gradients on a coarser k-mesh as a check (16 atoms, 450 k-points, spin-polarised): 99 s on 16 vCPUs (Intel Xeon).", "r²SCAN single point (16 atoms, 400 k-points, spin-polarised): 58 s on 16 vCPUs (AMD EPYC).", "Together these used 1.7 vCPU-hours."]}}